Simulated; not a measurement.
{"formula": "Ag2VI3O11", "space_group": "Pbca", "property": "the gap, split-off energies, and Rashba and valley splittings of an insulator", "method": {"name": "a study of the band edges with spin–orbit coupling, starting from the crystal as relaxed in r²SCAN+rVV10", "program": "dft", "settings": {"functional": "r2SCAN"}, "run_in": "r²SCAN with spin–orbit coupling", "as_run": ["The DFT code calculated the crystal again in r²SCAN with spin–orbit coupling, self-consistently and with no atom moved."], "in_general": "The DFT code finds the band edges self-consistently with spin–orbit coupling, on the ground state's structure. A Rashba or other linear coefficient is half the slope at which the spins' branches part, from where time reversal joins them. In r²SCAN, split-off energies lie typically 5% under the measurements in Carrier and Wei (arXiv:cond-mat/0403409). One giant Rashba splitting matches Sakano's photoemission (arXiv:1205.3005). The gaps are too narrow. The DFT code gives the levels and spins. Our own scripts take their differences and slopes, and take the crystal field out of a split-off energy by Hopfield's model."}, "notes": ["The DFT code calculated the crystal again in r²SCAN with spin–orbit coupling, self-consistently and with no atom moved.", "The crystal has an inversion, which with time reversal keeps every level twofold, so no band's spins are split."], "structure": {"cell": {"a": 7.051, "b": 34.616, "c": 7.718}, "sites": [["Ag", "8c", 0.0482, 0.0821, 0.2363], ["Ag", "8c", 0.0458, 0.2387, 0.7816], ["V", "8c", 0.0406, 0.5819, 0.7823], ["I", "8c", 0.19, 0.6831, 0.0537], ["I", "8c", 0.1995, 0.6492, 0.5356], ["I", "8c", 0.2477, 0.0063, 0.0188], ["O", "8c", 0.0177, 0.121, 0.8743], ["O", "8c", 0.051, 0.6887, 0.4674], ["O", "8c", 0.0535, 0.5299, 0.8982], ["O", "8c", 0.0547, 0.038, 0.9518], ["O", "8c", 0.0704, 0.1865, 0.4116], ["O", "8c", 0.0814, 0.6066, 0.9556], ["O", "8c", 0.1834, 0.69, 0.8193], ["O", "8c", 0.2001, 0.6215, 0.3343], ["O", "8c", 0.2154, 0.5314, 0.2254], ["O", "8c", 0.2288, 0.7333, 0.1075], ["O", "8c", 0.2339, 0.0748, 0.6925]], "relaxed_in": "r²SCAN+rVV10", "starting_structure": "a measured one from the Crystallography Open Database"}, "values": {"band_gap_with_spin–orbit_coupling_in_r²SCAN_in_eV": 0.92, "split-off_energy_of_the_valence_edge_in_r²SCAN_in_eV": null, "spin_splitting_at_the_valence_edge_in_r²SCAN_in_meV": 0, "linear_coefficient_of_the_valence_edge's_spin_splitting_in_r²SCAN_in_eV_Å": 0, "share_of_Rashba's_pattern_in_the_valence_edge's_spins_in_r²SCAN_in_%": 0, "share_of_the_valence_edge's_spins_on_one_axis_in_r²SCAN_in_%": null, "overall_share_of_the_valence_edge's_spins_on_one_axis_in_r²SCAN_in_%": null, "split-off_energy_of_the_conduction_edge_in_r²SCAN_in_eV": null, "spin_splitting_at_the_conduction_edge_in_r²SCAN_in_meV": 0, "linear_coefficient_of_the_conduction_edge's_spin_splitting_in_r²SCAN_in_eV_Å": 0, "share_of_Rashba's_pattern_in_the_conduction_edge's_spins_in_r²SCAN_in_%": 0, "share_of_the_conduction_edge's_spins_on_one_axis_in_r²SCAN_in_%": null, "overall_share_of_the_conduction_edge's_spins_on_one_axis_in_r²SCAN_in_%": null, "valley_splitting_of_the_valence_edge_in_r²SCAN_in_meV": 0}, "notes_on_the_results": {"notes": ["Band gap with the coupling: 0.92 eV, indirect, from a point near k = (0, 0, 0.17) to a point near k = (0.25, 0, 0), against 0.96 eV without it. At the conduction edge's k-point the direct gap is only 34 meV wider. Here k is in the reciprocal axes of the conventional cell.", "Without the coupling, neither edge is a threefold level that lies clear of the other bands, so no split-off energy is given."]}, "run_times": {"this_calculation": ["r²SCAN single point, 2 runs (136 atoms): 2.0 min (24 k-points) and 2.7 min (12 k-points) on 16 vCPUs (Intel Xeon).", "r²SCAN single point with band energies, 2 runs (136 atoms, 18 k-points): 4.0 min (bands at 22 k-points) and 4.7 min (bands at 41 k-points) on 16 vCPUs (Intel Xeon).", "r²SCAN+SOC single point with band energies (136 atoms, 12 k-points, with a search for the band edges over many further k-points): 16 min on 16 vCPUs (Intel Xeon).", "Together these used 7.7 vCPU-hours."]}}